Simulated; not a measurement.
{"formula": "C8H18Si2", "space_group": "P2_1/c", "property": "effective masses", "method": {"name": "r²SCAN+rVV10 without spin–orbit coupling or phonons, as the bare bands' conductivity masses, averaged over each edge's carriers at 300 K", "program": "The DFT code and BoltzTraP2 26.3.1"}, "notes": ["A carrier's mass is the harmonic mean over directions.", "The distance to the next band is the least at one k-point, among the states within 0.1 eV of the edge.", "A density-of-states mass gives the effective density of states at 300 K, and can lie under the conductivity mass where a band isn't parabolic.", "The remaining notes are on the crystal's structure and ground state.", "In a crystal of molecules, the gap in r²SCAN+rVV10 was typically 35 to 45% narrower than by G₀W₀ in our tests."], "caution": "Some of these results are doubtful; see the notes after them.", "values": {"electron_mass_mₑ": 3.0, "electron_masses_by_direction_mₑ": {"at 19° from [10−1]": 2.3, "along b": 2.6, "at 7° from [101]": 4.9}, "electron_density_of_states_mass_mₑ": 2.7, "effective_density_of_conduction_states_at_300_K_per_cm3": 1.1e+20, "conduction_bottom_at": "Γ", "distance_to_the_next_conduction_band_eV": 0.0, "hole_mass_mₑ": 9.9, "hole_masses_by_direction_mₑ": {"at 3° from a": 6.3, "along b": 12, "at 3° from the normal to the ab plane": 15}, "hole_density_of_states_mass_mₑ": 7.9, "effective_density_of_valence_states_at_300_K_per_cm3": 5.6e+20, "valence_top_at": "Γ", "distance_to_the_next_valence_band_eV": 0.0}, "structure": {"cell": {"a": 5.949, "b": 10.206, "c": 9.444, "beta": 105.52}, "sites": [["Si", "4e", 0.1177, 0.1162, 0.3044], ["C", "4e", 0.0295, 0.0289, 0.4512], ["C", "4e", 0.1513, 0.6567, 0.3435], ["C", "4e", 0.2696, 0.2296, 0.8825], ["C", "4e", 0.3191, 0.0073, 0.2373], ["H", "4e", 0.1118, 0.7265, 0.4213], ["H", "4e", 0.1587, 0.1692, 0.9315], ["H", "4e", 0.2311, 0.5697, 0.4036], ["H", "4e", 0.2807, 0.7022, 0.296], ["H", "4e", 0.2349, 0.5851, 0.6952], ["H", "4e", 0.3127, 0.1719, 0.7957], ["H", "4e", 0.3763, 0.0542, 0.149], ["H", "4e", 0.4313, 0.2503, 0.4669], ["H", "4e", 0.475, 0.5148, 0.8259]], "relaxed_in": "r²SCAN+rVV10", "starting_structure": "a measured one from the Crystallography Open Database"}, "ground_state": {"method": "r²SCAN+rVV10", "program": "dft", "energy_above_hull_meV_per_atom": 106, "magnetic_order": "none"}, "notes_on_the_results": {"notes": ["The remaining notes are on the crystal's structure and ground state.", "Its volume ends 5% smaller than in the measured structure from which it began. The calculation leaves out thermal and zero-point expansion."], "on_the_method": {"known_error": "We have no test on crystals of molecules or on bands as narrow as its holes', whose masses depend strongly on the functional, and whose real carriers often hop as small polarons."}}, "run_times": {"this_property": ["r²SCAN+rVV10 single point with band energies, 5 runs (56 atoms, 20 k-points): from 14 s (bands at 38 k-points) to 54 s (bands at 320 k-points) on 16 vCPUs, summing to 2.5 min.", "BoltzTraP2, band interpolation and Boltzmann transport (56 atoms, 8 bands, 507 irreducible k-points): 6 s on 4 vCPUs (AMD EPYC).", "Together these used 40 vCPU-minutes."]}}